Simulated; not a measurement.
{"formula": "MgRu4Sn3", "space_group": "I4/mmm", "property": "relaxed structure and formation energy", "method": {"name": "r²SCAN", "program": "dft", "known_error": "On alloys and other crystals with few anions or none in our tests, it missed measured formation enthalpies by 0.05 eV per atom and volumes by 1.5% on average. Its competing phases and elements may have used one too. Put on one zero, their energies agreed within 0.13 meV per atom in nine of ten, but about one magnetic run in fifty ended in another state."}, "notes": ["A learned potential took the relaxation's first steps, and DFT finished it. No distortion of lower symmetry was looked for, except any that an order of spins or orbitals brings, so the crystal may be unstable against one.", "The values with spin–orbit coupling rest on a further run, with no atom moved. All the others leave it out.", "The hull is built from a list of measured and predicted phases of these elements, in the same method. Most of those were relaxed by a learned potential and then loosely by DFT, which in a few left the potential's cell as it was.", "In our tests the cohesive energies of 22 transition metals missed by 0.4 eV per atom on average, and a compound carries its elements' errors in proportion.", "The states at the Fermi level are averaged over about 0.1 eV.", "A label such as Sn1 counts that element's sites, in the structure's order.", "The formation energy is relative to hcp Mg, hcp Ru and grey Sn.", "r²SCAN puts grey tin, the reference for Sn, about 0.1 eV per atom too far below white tin, the metal (against the real difference in Mehl et al., arXiv:2010.07168). So a metal's formation energy can be about 0.1 eV too high for each Sn atom, as our fit to measured intermetallics also finds, with a wide scatter. That changes its energy above the hull only where elemental Sn is a competing phase."], "structure": {"cell": {"a": 4.487, "c": 12.659}, "sites": [["Mg", "2a", 0, 0, 0], ["Ru", "8g", 0, 0.5, 0.1274], ["Sn", "2b", 0, 0, 0.5], ["Sn", "4e", 0, 0, 0.2451]], "relaxed_in": "r²SCAN", "before_relaxation": {"source": "a calculated one from the Alexandria database", "space_group": "I4/mmm", "cell": {"a": 4.521, "c": 12.794}, "sites": [["Mg", "2a", 0, 0, 0], ["Ru", "8g", 0, 0.5, 0.1271], ["Sn", "2b", 0, 0, 0.5], ["Sn", "4e", 0, 0, 0.2451]]}}, "values": {"formation_energy_eV_per_atom": -0.159, "energy_above_hull_meV_per_atom": 10, "cohesive_energy_eV_per_atom": 4.74, "band_gap_eV": 0.0, "states_at_fermi_level_per_eV_per_atom": 0.3, "unenhanced_sommerfeld_coefficient_mJ_per_K2_per_mol_of_atoms": 0.7, "density_g_per_cm3": 10.23, "volume_Å3_per_atom": 15.93, "magnetic_order": "none", "formation_energy_with_spin_orbit_eV_per_atom": -0.155, "band_gap_with_spin_orbit_eV": 0.0, "states_at_fermi_level_with_spin_orbit_per_eV_per_atom": 0.3, "dimensions_of_bonding": 3, "is_polar": false, "nearest_neighbours_Å": {"Ru–Sn": 2.69, "Mg–Ru": 2.76}, "neighbours": {"Mg": "8 Ru at 2.76 Å and 6 Sn (2 at 3.10 and 4 at 3.17 Å)", "Ru": "6 Sn (2 at 2.69 and 4 at 2.76 Å), 2 Mg at 2.76 Å and 6 Ru (1 at 3.10, 4 at 3.17 and 1 at 3.23 Å)", "Sn1": "8 Ru at 2.76 Å, 4 Mg at 3.17 Å and 2 Sn at 3.23 Å", "Sn2": "8 Ru (4 at 2.69 and 4 at 2.76 Å), 1 Mg at 3.10 Å and 5 Sn (4 at 3.18 and 1 at 3.23 Å)"}, "lowest_mixture_of_other_formulas": [{"formula": "Ru2Sn3", "space_group": "P-4c2", "share_of_atoms": 0.417, "formation_energy_eV_per_atom": -0.151, "structure_is_from": "the Materials Project"}, {"formula": "MgRuSn", "space_group": "P4/nmm", "share_of_atoms": 0.375, "formation_energy_eV_per_atom": -0.215, "structure_is_from": "OQMD"}, {"formula": "Ru", "share_of_atoms": 0.208}], "energy_above_that_mixture_meV_per_atom": -15}, "notes_on_the_results": {"notes": ["The crystal lies 10 meV per atom above another structure of this formula, one from our own calculations in space group R-3m. That structure has a formation energy of −0.169 eV per atom and 16.0 Å³ per atom, and is listed with 8 atoms in its primitive cell. On its own mesh of k-points, that structure's gap is zero in r²SCAN.", "The relaxed crystal is itself among the listed phases, one from Alexandria.", "No lower state came from starting with parallel spins.", "Its electrons could fill whole bands, but these overlap the next by at least 1.62 eV."]}, "run_times": {"relaxation_and_ground_state": ["The learned potential PET-MAD, first guess at the structure, which DFT may not use (8 atoms): 9 s on 4 vCPUs (Intel Xeon).", "r²SCAN single point, 5 runs (8 atoms): from 7 s (243 k-points, light settings) to 15 s (800 k-points) on 4 vCPUs (AMD EPYC), summing to 52 s.", "r²SCAN relaxation (8 atoms, 288 k-points, 6 steps): 23 s on 4 vCPUs (AMD EPYC).", "r²SCAN relaxation (8 atoms, 800 k-points, 3 steps): 12 s on 16 vCPUs (AMD EPYC).", "r²SCAN single point with band energies (8 atoms, 400 k-points, bands at 172 k-points): 18 s on 4 vCPUs (AMD EPYC).", "r²SCAN single point with density of states (8 atoms, 147 k-points, 1,176-point k-mesh for the density of states): 12 s on 4 vCPUs (AMD EPYC).", "r²SCAN+SOC single point with density of states (8 atoms, 147 k-points, 1,176-point k-mesh for the density of states): 10 s on 16 vCPUs (AMD EPYC).", "Together these used 13 vCPU-minutes."]}}